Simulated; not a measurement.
{"formula": "SrNi2P4", "space_group": "Fddd", "property": "electric field gradients and quadrupole couplings", "method": {"name": "r²SCAN", "program": "our DFT code", "known_error": "In our tests on 74 crystals, 83 quadrupole couplings of various elements lay typically 10% from the measured ones, and within 25% four times in five, though small ones can be far off."}, "notes": ["The gradients are for atoms at rest. Vzz is the tensor's principal value of largest size. A coupling is the size of eQVzz/h, for the isotope's tabulated quadrupole moment Q (Stone, IAEA, INDC(NDS)-0833, 2021).", "The gradient at Ni is less sure than the known error says. In our repeats of gradients over 0.3 × 10²¹ V/m² that passed our other checks, our DFT code's and VASP's sizes differed by over a quarter at 17 of 48 sites of Ni and 12 of 44 of Ir, against 4% of all others."], "caution": "Some of these results are doubtful; see the notes after them.", "values": {"sites": {"Sr": {"Vzz_1e21_V_per_m2": 3.35, "asymmetry": 0.57, "isotope": "87Sr", "quadrupole_coupling_size_MHz": 24.7, "highest_NQR_line_MHz": 4.01}, "Ni": {"Vzz_1e21_V_per_m2": -1.83, "asymmetry": 0.39, "Vzz_axis": "at 49° to its shortest bond (to P)", "isotope": "61Ni", "quadrupole_coupling_size_MHz": 7.16, "highest_NQR_line_MHz": 3.67}, "P": {"Vzz_1e21_V_per_m2": 7.25, "asymmetry": 0.93}}}, "structure": {"origin_choice": 2, "cell": {"a": 5.188, "b": 9.525, "c": 18.898}, "sites": [["Sr", "8a", 0.125, 0.125, 0.125], ["Ni", "16g", 0.125, 0.125, 0.505], ["P", "32h", 0.0646, 0.3176, 0.5681]], "relaxed_in": "r²SCAN", "starting_structure": "a calculated one from the Materials Project"}, "ground_state": {"method": "r²SCAN", "program": "our DFT code", "energy_above_hull_meV_per_atom": 0, "magnetic_order": "none"}, "notes_on_the_results": {"notes": ["By Löwdin's projections, Ni's d orbitals hold 8.90 electrons, and dxy + dx²−y² − (dxz + dyz)/2 − dz² is −0.08, with z along the axis of Vzz. These counts move charge from anions to cations, so they compare only between sites with like neighbours, and to about 0.03 electron. A positive imbalance makes Vzz more positive, but uneven p orbitals, which aren't counted, often outweigh it.", "At Sr and P, a coarser mesh of k-points may change the gradient by up to a quarter, or by 0.04 × 10²¹ V/m² where it is small.", "Where the asymmetry is near 1, Vzz's sign and axis say little."]}, "run_times": {"this_property": ["Our DFT code, r²SCAN single point with electric field gradients, 2 runs (14 atoms): 6 s (384 k-points) and 9 s (768 k-points) on 16 vCPUs (AMD EPYC).", "Our DFT code, r²SCAN single point (14 atoms, 384 k-points): 7 s on 16 vCPUs (AMD EPYC).", "Together these used 5.9 vCPU-minutes."]}}